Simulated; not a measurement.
{"formula": "Cs3PaSe3", "space_group": "C2/m", "property": "relaxed structure and formation energy", "method": {"name": "r²SCAN+rVV10", "program": "dft", "known_error": "On compounds of Pa to Cm in our tests, with or without rVV10, it missed over 50 measured formation enthalpies by 0.07 to 0.08 eV per atom and 147 volumes by 2.2% on average. Its competing phases and elements may have used any of our builds. Put on one zero, their energies agreed within 0.13 meV per atom in nine of ten, but about one magnetic run in fifty ended in another state."}, "notes": ["The values with spin–orbit coupling rest on a further run, with no atom moved and the spins started along c. All the others leave it out. With Pa to Cm we haven't tested the coupling's effect on the formation energy against measurement, and it can differ much between functionals and between programs.", "The hull is built from a list of measured and predicted phases of these elements, in the same method. Most of those were relaxed by a learned potential and then loosely by DFT, which in a few left the potential's cell as it was.", "In our tests the cohesive energies of Th to Cm missed by up to 1 eV per atom.", "A label such as Cs1 counts that element's sites, in the structure's order.", "The formation energy is relative to bcc Cs, tetragonal Pa and trigonal Se.", "Our list of phases has no other structure of this formula, so none was compared.", "Few compounds of Pa have been made, so a missing competing phase is likelier than usual.", "A partly filled 5f shell has several states in r²SCAN, and a calculation can end in one that is up to 0.1 eV per atom above the lowest, with another gap and another ranking of the magnetic orders.", "The moments on protactinium are the spins alone, without the orbital moment, which opposes the spin and is usually as large or larger. The real moments on protactinium, and their order, may be quite different, or they may vanish.", "Protactinium has no stable isotope, so this crystal is radioactive.", "r²SCAN+rVV10 can choose the wrong magnetic order, or give one to a crystal that really has none."], "caution": "Some of these results are doubtful; see the notes after them.", "values": {"formation_energy_eV_per_atom": -1.369, "energy_above_hull_meV_per_atom": 98, "cohesive_energy_eV_per_atom": 3.84, "band_gap_eV": 0.52, "gap_is_direct": false, "least_direct_gap_eV": 0.57, "density_g_per_cm3": 4.88, "volume_Å3_per_atom": 42.14, "magnetic_order": "ferromagnetic", "kind_of_order_is_decided_in_this_method": false, "net_moment_μB_per_formula_unit": 1.0, "formation_energy_with_spin_orbit_eV_per_atom": -1.362, "band_gap_with_spin_orbit_eV": 0.47, "dimensions_of_bonding": 3, "is_polar": false, "nearest_neighbours_Å": {"Pa–Pa": 2.6, "Pa–Se": 2.76, "Cs–Se": 3.39}, "neighbours": {"Cs1": "6 Se (2 at 3.50, 2 at 3.80 and 2 at 3.93 Å)", "Cs2": "6 Se (2 at 3.78, 2 at 4.01 and 2 at 4.03 Å)", "Cs3": "5 Se (1 at 3.39, 2 at 3.62 and 2 at 3.67 Å) and 1 Cs at 3.59 Å", "Pa": "1 Pa at 2.60 Å and 4 Se (2 at 2.76, 1 at 2.85 and 1 at 2.87 Å) [PaSe₄, with angles of 96, 108 and 126°]", "Se1": "2 Pa at 2.85 and 2.87 Å (54° apart) and 5 Cs (1 at 3.39, 2 at 3.93 and 2 at 4.01 Å)", "Se2": "1 Pa at 2.76 Å and 6 Cs at 3.50 to 4.03 Å"}, "lowest_mixture_of_other_formulas": [{"formula": "Cs2PaSe3", "space_group": "C2/m", "share_of_atoms": 0.643, "formation_energy_eV_per_atom": -1.623, "structure_is_by_analogy": true}, {"formula": "Cs2Se", "space_group": "Pnma", "share_of_atoms": 0.321, "formation_energy_eV_per_atom": -1.319, "structure_is_from": "the Materials Project"}, {"formula": "Pa", "share_of_atoms": 0.036}], "energy_above_that_mixture_meV_per_atom": 98}, "structure": {"cell": {"a": 9.47, "b": 13.734, "c": 9.57, "beta": 108.58}, "sites": [["Cs", "4g", 0, 0.1664, 0], ["Cs", "4h", 0, 0.303, 0.5], ["Cs", "4i", 0.392, 0, 0.1237], ["Pa", "4i", 0.1145, 0, 0.619], ["Se", "4i", 0.1752, 0, 0.3455], ["Se", "8j", 0.2234, 0.3507, 0.2121]], "relaxed_in": "r²SCAN+rVV10", "before_relaxation": {"source": "a calculated one from the Alexandria database", "space_group": "C2/m", "cell": {"a": 9.785, "b": 14.801, "c": 9.359, "beta": 108.34}, "sites": [["Cs", "4g", 0, 0.177, 0], ["Cs", "4h", 0, 0.288, 0.5], ["Cs", "4i", 0.3882, 0, 0.1244], ["Pa", "4i", 0.1266, 0, 0.6173], ["Se", "4i", 0.1402, 0, 0.3147], ["Se", "8j", 0.2152, 0.3568, 0.2252]]}}, "notes_on_the_results": {"notes": ["DFT reaches this structure both by itself and after a learned potential has taken the relaxation's first steps. No distortion of lower symmetry was looked for, except any that an order of spins or orbitals brings, so the crystal may be unstable against one.", "Another state ties with parallel spins, which are shown by convention.", "The lowest orders that were compared lie within 1 meV per magnetic atom of each other, so in this method the crystal would order only below about 10 K, if at all, unless other pairs of spins couple more strongly.", "Through its 4 Se, Pa shares an edge with 1 Pa. That count leaves out Cs.", "The magnetic order is undecided, since the lowest states are too close to rank with confidence.", "The gap depends on the order: in r²SCAN+rVV10 and on the same k-points, another state, with opposed spins and no net moment, has a gap that is 0.09 eV wider.", "The band gap is indirect, from the zone-boundary point k = (0, 1, 0.5) to Γ. Both edges of the gap belong to the minority spin. The least direct gap within one spin lies at Γ. r²SCAN puts the filled 5f levels of protactinium too high and the empty ones too low, so the real gap may be much wider than r²SCAN's. Here k is in the reciprocal axes of the conventional cell.", "Spin–orbit coupling changes the gap by at most a third, and on average narrows the direct gaps by under a third of the least one, so the bands are taken not to be inverted by it."]}, "run_times": {"relaxation_and_ground_state": ["The learned potential PET-MAD, first guess at the structure, which DFT may not use (14 atoms): 9 s on 4 vCPUs (Intel Xeon).", "r²SCAN+rVV10 single point, 25 runs (spin-polarised): from 10 s (14 atoms, 24 k-points, light settings) to 1.8 min (28 atoms, 18 k-points, light settings) on 16 vCPUs (Intel Xeon), summing to 11 min.", "r²SCAN+rVV10 single point (14 atoms, 3×3×3 k-mesh, light settings): 13 s on 4 vCPUs (Intel Xeon).", "r²SCAN+rVV10 relaxation, 7 runs (spin-polarised): from 16 s (14 atoms, 18 k-points, 2 steps) to 2.6 min (28 atoms, 18 k-points, 9 steps) on 16 vCPUs (Intel Xeon), summing to 7.4 min.", "r²SCAN+rVV10 single point (14 atoms, 63 k-points, spin-polarised, light settings): 3.2 min on 16 vCPUs (Intel Xeon).", "r²SCAN+rVV10 single point with band energies, 3 runs (14 atoms, spin-polarised): from 23 s (3×3×3 k-mesh, bands at 14 k-points) to 61 s (84 k-points, bands at 21 k-points) on 16 vCPUs (Intel Xeon), summing to 2.4 min.", "r²SCAN+rVV10+SOC single point with band energies, 2 runs (14 atoms, 3×3×3 k-mesh): 45 s (with a search for the band edges over many further k-points) and 46 s (bands at 14 k-points) on 16 vCPUs (Intel Xeon).", "Together these used 7.0 vCPU-hours."]}}